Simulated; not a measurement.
{"material": "amorphous Sb₁₇Se₇₃S₁₀", "family": "selector and phase-change alloys", "design": {"base": "Se", "second": "Sb", "second_percent": 17, "third": "S", "third_percent": 10, "fourth": null, "fourth_percent": 0}, "nominal_atomic_percent": {"S": 10.0, "Sb": 17.0, "Se": 73.0}, "method": "One cell of this glass. A learned potential (a NEP) made a melt of about 100 atoms at 1400 K. The DFT code then cooled it on r²SCAN+rVV10's own forces, from 1200 to 300 K at 14 K/ps under 0.3 GPa, at Γ, with large-core PAW datasets, a cutoff of 300 eV, a smearing of 0.15 eV, steps of 7 fs and a loose convergence of the electrons. It then relaxed the atoms and the volume at 0 K, with its usual datasets. One cell's values scatter about the glass's. The load was chosen to bring six trial glasses near their measured densities when a learned potential cooled them. So fast a quench leaves more disorder than a real glass has, and the composition may really crystallise or unmix. The DFT code calculated the cells in r²SCAN+rVV10 at Γ, without spin. A cell counts as relaxed if no force is over 0.15 eV/Å. A learned potential proposes how the ions follow a strain or a field, and directions in which it slides are pinned. That can leave one cell's modulus a fifth too high. The moduli are Voigt's averages, an upper bound. Neighbours are counted within 0.4 Å of the sum of their covalent radii but not across four-membered rings, and their means are over the atoms. The mean bond length averages each kind of bond's median. The formation energy is from the elements' crystals, in the same build and at the same cutoff but on their own k-meshes, with no correction. The electrons' responses are plain r²SCAN's. ε∞ and the Born charges are by perturbation theory, on a shifted 2×2×2 mesh. The spectrum is the DFT code's, of independent electrons on a 2×2×2 mesh, with the empty bands raised by HSE06's shift. Tauc's line is fitted where α is 100,000 to 400,000 per cm. The index is at 1550 nm, from that spectrum alone. The index leaves out the defects' absorption, below the Tauc gap or under 0.25 eV in r²SCAN. From that cut up to the foot of the range of Tauc's fit, or to 0.2 eV above the cut if that is higher, ε₂ is capped by a curve of Tauc's form, (1 − cut/E)², which is scaled to meet the spectrum there, so that ε₂ falls to zero with no step. That shape is a choice. The cut, and the share of ε₂ that the cap keeps, are the whole glass's. A nearly gapless cell's index can be a fifth from the others'. In plain r²SCAN this cell's gap is 1.19 eV at Γ, but 1.11 eV on the spectrum's mesh, so a gap at Γ overstates its band gap.", "check_against_measurements": "None of these values has been checked against measurements.", "atoms_in_the_cell": {"S": 10, "Sb": 18, "Se": 75}, "density_g_per_cm3": 4.396, "youngs_modulus_gpa": null, "mean_coordination": 2.194, "mean_bond_length_angstrom": 2.459, "formation_energy_ev_per_atom": -0.025, "static_dielectric_constant": 12.41, "refractive_index": 2.744, "tauc_gap_ev": 1.518, "bulk_modulus_gpa": null, "shear_modulus_gpa": null, "electronic_dielectric_constant": 7.767, "hse06_gap_between_levels_at_gamma_ev": 1.642, "failures": [], "structure_relaxed_by_dft": {"cubic_cell_side_angstrom": 14.715, "positions_angstrom": {"S": [[10.909, 10.601, 3.637], [3.03, 7.227, 4.314], [14.426, 4.226, 7.27], [2.332, 2.675, 5.49], [11.429, 12.53, 6.257], [4.39, 1.019, 0.362], [13.346, 10.954, 0.506], [4.081, 6.002, 10.854], [14.612, 14.528, 1.388], [1.722, 4.421, 13.194]], "Sb": [[11.956, 6.932, 13.87], [11.526, 5.648, 8.39], [12.255, 2.131, 9.119], [1.13, 4.201, 9.317], [4.406, 8.918, 3.145], [11.605, 5.1, 3.665], [5.787, 12.953, 8.82], [6.461, 6.324, 11.228], [3.588, 8.291, 10.044], [13.756, 3.481, 0.686], [10.133, 1.481, 1.851], [8.214, 4.239, 4.983], [1.42, 1.434, 2.406], [8.54, 7.505, 0.462], [2.557, 4.465, 0.818], [5.008, 6.097, 5.223], [8.57, 2.488, 10.18], [7.966, 10.022, 10.196]], "Se": [[11.79, 7.792, 6.923], [2.793, 12.19, 7.918], [7.66, 1.687, 4.629], [2.76, 7.917, 7.636], [3.619, 0.043, 2.193], [5.701, 0.78, 9.599], [1.661, 9.24, 1.369], [4.918, 12.636, 4.801], [0.705, 11.66, 6.955], [3.832, 14.565, 13.311], [9.273, 4.603, 2.62], [12.752, 14.214, 6.642], [9.546, 13.822, 8.603], [6.304, 8.461, 12.869], [5.848, 7.74, 8.377], [2.923, 3.016, 12.0], [10.066, 10.869, 8.939], [12.598, 11.071, 4.982], [2.268, 11.193, 11.542], [9.755, 13.235, 12.856], [2.397, 13.826, 9.614], [6.587, 7.639, 3.91], [0.396, 8.004, 7.469], [11.553, 4.417, 14.448], [7.811, 13.056, 7.192], [9.605, 7.182, 12.775], [9.082, 6.361, 8.946], [7.514, 1.509, 1.482], [12.875, 2.86, 3.066], [1.183, 4.554, 5.637], [13.717, 13.718, 8.735], [10.701, 4.0, 5.873], [0.296, 5.698, 1.267], [9.466, 1.445, 7.969], [11.0, 7.862, 1.368], [13.993, 13.156, 3.025], [7.97, 1.425, 13.849], [6.144, 4.454, 13.095], [9.798, 0.795, 4.365], [11.624, 13.877, 14.116], [12.615, 7.273, 10.214], [14.299, 2.764, 10.723], [13.655, 10.261, 13.138], [14.502, 10.065, 8.407], [6.37, 10.713, 0.872], [0.241, 12.046, 12.33], [1.372, 12.123, 3.636], [4.543, 1.41, 7.691], [5.161, 3.998, 3.586], [8.672, 10.058, 0.841], [10.027, 7.519, 5.34], [1.06, 0.942, 4.928], [2.244, 11.552, 1.566], [11.542, 10.689, 10.816], [7.724, 4.483, 8.602], [4.27, 10.424, 5.312], [8.37, 3.684, 13.35], [1.111, 8.159, 11.309], [1.894, 0.935, 12.51], [6.745, 9.886, 7.882], [3.843, 11.064, 13.312], [4.073, 8.744, 13.639], [12.127, 14.548, 10.302], [5.838, 4.594, 1.35], [14.602, 6.187, 11.024], [4.327, 6.361, 0.854], [10.063, 10.892, 12.636], [10.807, 13.679, 1.6], [6.726, 12.905, 1.576], [9.393, 9.745, 4.993], [2.237, 1.091, 8.369], [7.076, 12.725, 3.906], [6.93, 12.273, 11.012], [10.868, 3.42, 10.893], [14.045, 9.306, 1.771]]}}, "notes_on_the_results": {"why_null": "Values of youngs_modulus_gpa, bulk_modulus_gpa and shear_modulus_gpa that aren't known to be sound are left out."}, "run_times": ["melt and quench on a learned NEP in LAMMPS, and an anneal on PET-MAD-S 1.6, of which only 4 hot melts are used here, 6 runs (97 to 103 atoms): 959 to 1,343 s each on 4 vCPUs (AMD EPYC).", "r²SCAN+rVV10 dynamics in the DFT code, for one of a quench's four stages, 16 runs (97 to 103 atoms): 233 to 419 s each on one H100.", "r²SCAN+rVV10 relaxation, 4 runs (97 to 103 atoms): 310 to 835 s each on 8 vCPUs (Intel Xeon).", "r²SCAN optical spectrum and HSE06 levels in the DFT code, 4 runs (97 to 103 atoms): 173 to 319 s each on 16 vCPUs (AMD EPYC, Intel Xeon).", "r²SCAN+rVV10 elastic constants in the DFT code, with the ions' moves proposed by the learned potential PET-MAD-S 1.6, 4 runs (97 to 103 atoms): 172 to 453 s each on 16 vCPUs (AMD EPYC, Intel Xeon).", "r²SCAN response to a field in the DFT code, 4 runs (97 to 103 atoms): 22 s each on one H100.", "r²SCAN+rVV10 force constants in the DFT code, along moves proposed by the learned potential PET-MAD-S 1.6, 4 runs (97 to 103 atoms): 117 to 267 s each on 16 vCPUs (AMD EPYC, Intel Xeon)."]}